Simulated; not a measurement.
{"formula": "CsK2Sb", "space_group": "Fm-3m", "property": "spin–orbit splittings at the band edges", "method": {"name": "r²SCAN with spin–orbit coupling", "program": "dft", "known_error": "In our tests on 11 semiconductors with no atom heavier than tellurium, r²SCAN's split-off energies were typically 5% under the measured ones (in Carrier and Wei, arXiv:cond-mat/0403409), while its gaps are usually too narrow, and its spin splittings have had only one test against measurement (Sakano et al., arXiv:1205.3005)."}, "notes": ["The bands, and so the gap, were made self-consistent with spin–orbit coupling, with no atom moved.", "The crystal has an inversion, which with time reversal keeps every level twofold, so no band's spins are split.", "The remaining notes are on the crystal's structure and ground state.", "The gap in r²SCAN+rVV10 is typically 20 to 30% too narrow, by our tests.", "With spin–orbit coupling a gap in r²SCAN+rVV10 is usually too narrow, so it needn't be nearer the real one than the gap without."], "values": {"r²SCAN_gap_without_the_coupling_eV": 1.75, "r²SCAN_gap_with_the_coupling_eV": 1.6, "valence_top_at": "Γ", "conduction_bottom_at": "Γ", "valence_split_off_energy_eV": 0.49, "valence_spin_splitting_meV": 0, "valence_spin_splitting_coefficient_α_eV_Å": 0, "conduction_spin_splitting_meV": 0, "conduction_spin_splitting_coefficient_α_eV_Å": 0}, "measured": ["The measured band gap is 1.2 eV, at an unstated temperature, by photoconductivity, taken here to be of the form with space group Fm-3m (quoted by Aryal et al., arXiv:2507.18933, 2025).", "A measured gap includes the effects of vibrations and of spin–orbit coupling, which usually narrow it, and an optical one is lower again by the exciton's binding. Where the gap is indirect, a value that isn't said to be direct or indirect may be the lowest direct gap.", "Measured: band gap 1.0 eV (cubic, AlCu2Mn type, p-type).", "Measured: band gap 1.0 eV (cubic, p-type photocathode)."], "structure": {"cell": {"a": 8.547}, "sites": [["Cs", "4a", 0, 0, 0], ["K", "8c", 0.25, 0.25, 0.25], ["Sb", "4b", 0.5, 0.5, 0.5]], "relaxed_in": "r²SCAN+rVV10", "starting_structure": "a calculated one from the Materials Project"}, "ground_state": {"method": "r²SCAN+rVV10", "program": "dft", "energy_above_hull_meV_per_atom": 0, "magnetic_order": "none"}, "notes_on_the_results": {"notes": ["Without the coupling, the valence edge at Γ is a threefold level. With it, the edge there is fourfold, counting spins, and a twofold level lies 490 meV lower, which is the split-off energy.", "Without the coupling, the conduction edge isn't a threefold level that lies clear of the other bands, so it gets no split-off energy."]}, "run_times": {"this_property": ["r²SCAN single point, 2 runs (4 atoms): 3 s (4×4×4 k-mesh) and 3 s (6×6×6 k-mesh) on 4 vCPUs (AMD EPYC).", "r²SCAN single point with band energies, 2 runs (4 atoms, 4×4×4 k-mesh): 3 s (bands at 11 k-points) and 4 s (bands at 32 k-points) on 4 vCPUs (AMD EPYC).", "r²SCAN+SOC single point with band energies (4 atoms, 4×4×4 k-mesh, with a search for the band edges over many further k-points): 5 s on 16 vCPUs (AMD EPYC).", "Together these used 2.2 vCPU-minutes."]}}